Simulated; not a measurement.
{"formula": "Sr2CaO3", "space_group": "P-3m1", "property": "point defect", "of": {"defect": "Sr vacancy"}, "method": {"name": "HSE06 supercell at one k-point, with the atoms held where r²SCAN left them after a search in PBEsol, and corrected for its size", "program": "VASP 6.6.1, with our DFT code for the band gap and the permittivities, and pydefect 0.10.1 for the correction", "known_error": "This sort of defect wasn't checked systematically, but donors' levels deeper than 0.1 eV were 0.3 eV from measured ones on average, and anion vacancies' 0.5 eV; it binds localised holes less deeply than our study in r²SCAN, by up to 2 eV in the widest gaps."}, "notes": ["Charges from +2 to −2 were calculated, in a supercell of 54 atoms whose images lie 10.7 Å apart. There, at one mean-value k-point, away from Γ, VASP relaxed 13 defect structures with PBEsol, and then, with r²SCAN, the best at each charge that the defect held. A relaxation stops, often at its first step in the second functional, once it is predicted to gain under 4 meV more in the first or 8 meV in the second, and that gain is counted. One that runs out of steps may have up to 50 meV left. The size correction (after Kumagai and Oba) uses a static permittivity of 16.2 to 16.4 by axis.", "At a charge of 0 or above, the vacancy's holes can bond the anions around it in many ways. So further starting structures brought those anions together, or moved one towards the empty site. The most promising new structures, if any, were also relaxed in r²SCAN, and count where it finds them clearly lower. A still lower one isn't ruled out.", "Only the nearest neighbours are listed, so longer bonds may be left out.", "The remaining notes are on the crystal's structure and ground state.", "The gap in r²SCAN is typically 20 to 30% too narrow, by our tests."], "caution": "Some of these results are doubtful; see the notes after them.", "structure": {"cell": {"a": 3.561, "c": 8.746}, "sites": [["Sr", "2d", "1/3", "2/3", 0.327], ["Ca", "1a", 0, 0, 0], ["O", "1b", 0, 0, 0.5], ["O", "2d", "1/3", "2/3", 0.8459]], "relaxed_in": "r²SCAN", "starting_structure": "a calculated one from the Open Quantum Materials Database"}, "values": {"host_band_gap_eV": 4.87, "stable_charges": null, "transition_levels": [{"charges": "+1/-1", "above_valence_band_eV": null, "below_conduction_band_eV": null}, {"charges": "-1/-2", "above_valence_band_eV": 0.8, "below_conduction_band_eV": 4.07}]}, "ground_state": {"method": "r²SCAN", "program": "our DFT code", "energy_above_hull_meV_per_atom": 25, "magnetic_order": "none"}, "notes_on_the_results": {"notes": ["VASP then ran HSE06 on four of the defect's structures and on the perfect cell, with the atoms held. Those are the states that were stable in r²SCAN or might become so, and the hybrid hasn't tested any other charge. The valence-band top is the perfect cell's highest level, moved by r²SCAN's step from its k-point to the true top, and the gap of 4.9 eV is HSE06's by our DFT code.", "As the Fermi level rises through the gap, the defect's charge seems to go from +1 to −1, then −2. (+1/−1) isn't settled: at a charge of 0, a further hole may well be held like the one before it, but this method can't show by how much. Whatever that state's energy, the charges +1 and −1 cross 0.51 eV above the valence-band top and 4.36 eV below the conduction-band bottom, so the acceptor level is at least that deep. The charge of +1 may not be stable at all, since the state at a charge of 0 may lie lower. (−1/−2) lies 0.80 eV above the valence-band top and 4.07 eV below the conduction-band bottom.", "Counting from the valence-band top, the study from r²SCAN's energies, in the same gap, has (+1/−1) unsettled at 0.27 eV; (−1/−2) at 1.30 eV. That study's energy at a charge of −1 isn't plain r²SCAN's, whose self-interaction tends to spread a carrier. The trapped hole's energy is taken from its orbital, as calculated in the same structure without that carrier. Not all of that study's levels are settled.", "At a charge of −2, its 6 nearest O (at first 2.55 Å away) move about 0.2 Å outwards. At a charge of −1, with one unpaired electron and 79% of the atoms' spin on one O, its 6 nearest O (at first 2.55 Å away) move about 0.2 Å outwards. At a charge of +1, with one unpaired electron and 85% of the atoms' spin on three O, one O atom nearby moves 2.5 Å, into the empty site, and then has 1 O at 1.42 Å.", "At a charge of +1, HSE06 leaves a force of 1.5 eV/Å, net of any in the perfect cell, on an atom, so that state might gain up to some tenths of an eV by relaxing. With self-interaction taken out, the study in r²SCAN traps a hole 1.30 eV from the valence-band top, at a charge of −1. Methods can differ by half an eV or more on such a carrier, even on one structure.", "These further numbers aren't settled. By HSE06's own states, at +1, 0, −1 and −2, (0/−1) lies 0.06 eV inside the valence band.", "HSE06 often makes so wide a gap too narrow, by a few tenths of an eV or, in the widest, by over 2 eV, so levels may lie further from one edge or both than is given, and one just inside the true gap may be missed."]}, "run_times": {"this_property": ["Our DFT code, r²SCAN single point (6 atoms, 144 k-points): 5 s on 4 vCPUs (AMD EPYC).", "Our DFT code, HSE06 single point with band energies (6 atoms, 81 k-points, bands at 1 k-point): 13 s on 16 vCPUs (AMD EPYC).", "Our DFT code, r²SCAN single point with band energies (6 atoms, 243 k-points, bands at 4 k-points): 5 s on 4 vCPUs (AMD EPYC).", "Our DFT code, r²SCAN DFPT Γ-point phonons, permittivity and Born charges with their ground state (6 atoms, 144 k-points, further k-points of its own for the field's response): 26 s on 4 vCPUs (AMD EPYC).", "pydefect, finite-size charge corrections, 17 runs: 2 to 4 s each on 4 vCPUs (AMD EPYC), summing to 45 s.", "Its runs, timed or not, include those on the perfect crystal, and the semilocal search for the defect's structures."]}}